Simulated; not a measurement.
{"formula": "Ga2TeSeS", "space_group": "Cc", "property": "band gap", "method": {"name": "HSE06, without phonons or spin–orbit coupling, but for the values that name the coupling", "program": "dft", "known_error": "In our tests on 150 semiconductors to which it gave 1 to 4 eV, HSE06 missed the measured gap by 0.3 eV on average, and was up to about 1 eV too narrow in ionic ones."}, "notes": ["The change that spin–orbit coupling makes to the gap is from HSE06 made self-consistent with it.", "In our tests on 16 gaps under 4 eV, HSE06 with the coupling was 0.2 eV narrower than measured on average, and it can be 1 eV narrower in an ionic crystal."], "structure": {"cell": {"a": 11.7, "b": 6.903, "c": 7.631, "beta": 121.27}, "sites": [["Ga", "4a", 0, 0.0535, 0], ["Ga", "4a", 0.1623, 0.386, 0.5061], ["Te", "4a", 0.0105, 0.4183, 0.1072], ["Se", "4a", 0.3606, 0.412, 0.1233], ["S", "4a", 0.1977, 0.0896, 0.6377]], "relaxed_in": "r²SCAN+rVV10", "starting_structure": "a calculated one from the Open Quantum Materials Database"}, "values": {"band_gap_eV": 2.58, "gap_type": "direct", "valence_top_at": "Γ", "conduction_bottom_at": "Γ", "least_direct_gap_eV": 2.58, "band_gap_with_spin_orbit_eV": 2.46, "least_direct_gap_with_spin_orbit_eV": 2.46}, "ground_state": {"method": "r²SCAN+rVV10", "program": "dft", "energy_above_hull_meV_per_atom": 37, "band_gap_eV": 2.04, "band_gap_with_spin_orbit_eV": 1.96, "magnetic_order": "none"}, "run_times": {"this_property": ["HSE06 single point with band energies (10 atoms, 36 k-points, bands at 5 k-points): 43 s on 16 vCPUs (AMD EPYC).", "HSE06 single point (10 atoms, 16 k-points): 12 s on 16 vCPUs (AMD EPYC).", "HSE06+SOC single point (10 atoms, 16 k-points): 75 s on 16 vCPUs (AMD EPYC).", "Together these used 35 vCPU-minutes."]}}